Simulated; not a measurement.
{"formula": "C4H7NO4", "space_group": "P2_1", "property": "electric field gradients and quadrupole couplings", "method": {"name": "r²SCAN+rVV10", "program": "dft", "known_error": "In our tests on 74 crystals, 83 quadrupole couplings of various elements lay typically 10% from the measured ones, and within 25% four times in five, though small ones can be far off."}, "notes": ["The gradients are for atoms at rest. Vzz is the tensor's principal value of largest size. A coupling is the size of eQVzz/h, for the isotope's tabulated quadrupole moment Q (Stone, IAEA, INDC(NDS)-0833, 2021). A site's number counts its element's sites in the structure's order.", "Our tests had no ²H, and no ¹⁴N in a molecule. Where water or a CH₃, NH₃ or NH₄ group turns, a measured coupling is an average, and can be far smaller.", "The remaining notes are on the crystal's structure and ground state.", "In a crystal of molecules, the gap in r²SCAN+rVV10 was typically 35 to 45% narrower than by G₀W₀ in our tests."], "caution": "Some of these results are doubtful; see the notes after them.", "values": {"sites": {"C1": {"Vzz_1e21_V_per_m2": 3.78, "asymmetry": 0.23}, "C2": {"Vzz_1e21_V_per_m2": 3.15, "asymmetry": 0.29}, "C3": {"Vzz_1e21_V_per_m2": -1.38, "asymmetry": 0.98}, "C4": {"Vzz_1e21_V_per_m2": 3.92, "asymmetry": 0.76}, "H1": {"Vzz_1e21_V_per_m2": 2.73, "asymmetry": 0.04, "isotope": "2H", "quadrupole_coupling_size_MHz": 0.189, "highest_NQR_line_MHz": 0.144}, "H2": {"Vzz_1e21_V_per_m2": 2.7, "asymmetry": 0.03, "isotope": "2H", "quadrupole_coupling_size_MHz": 0.186, "highest_NQR_line_MHz": 0.141}, "H3": {"Vzz_1e21_V_per_m2": 1.66, "asymmetry": 0.18, "isotope": "2H", "quadrupole_coupling_size_MHz": 0.115, "highest_NQR_line_MHz": 0.091}, "H4": {"Vzz_1e21_V_per_m2": 2.39, "asymmetry": 0.03, "isotope": "2H", "quadrupole_coupling_size_MHz": 0.165, "highest_NQR_line_MHz": 0.125}, "H5": {"Vzz_1e21_V_per_m2": 2.72, "asymmetry": 0.05, "isotope": "2H", "quadrupole_coupling_size_MHz": 0.188, "highest_NQR_line_MHz": 0.143}, "H6": {"Vzz_1e21_V_per_m2": 2.45, "asymmetry": 0.04, "isotope": "2H", "quadrupole_coupling_size_MHz": 0.169, "highest_NQR_line_MHz": 0.129}, "H7": {"Vzz_1e21_V_per_m2": 2.56, "asymmetry": 0.05, "isotope": "2H", "quadrupole_coupling_size_MHz": 0.177, "highest_NQR_line_MHz": 0.135}, "O1": {"Vzz_1e21_V_per_m2": 12.1, "asymmetry": 0.07, "isotope": "17O", "quadrupole_coupling_size_MHz": 7.47, "highest_NQR_line_MHz": 2.24}, "O2": {"Vzz_1e21_V_per_m2": -13.2, "asymmetry": 0.49, "isotope": "17O", "quadrupole_coupling_size_MHz": 8.15, "highest_NQR_line_MHz": 2.34}, "O3": {"Vzz_1e21_V_per_m2": -11.5, "asymmetry": 0.66, "isotope": "17O", "quadrupole_coupling_size_MHz": 7.1, "highest_NQR_line_MHz": 1.99}, "O4": {"Vzz_1e21_V_per_m2": -14.7, "asymmetry": 0.13, "isotope": "17O", "quadrupole_coupling_size_MHz": 9.08, "highest_NQR_line_MHz": 2.72}, "N": {"Vzz_1e21_V_per_m2": 2.75, "asymmetry": 0.16, "Vzz_axis": "towards a neighbouring C", "isotope": "14N", "quadrupole_coupling_size_MHz": 1.36, "highest_NQR_line_MHz": 1.07}}}, "structure": {"cell": {"a": 5.058, "b": 6.781, "c": 7.541, "beta": 101.73}, "sites": [["C", "2a", 0.0626, 0, 0.4773], ["C", "2a", 0.1338, 0.038, 0.2922], ["C", "2a", 0.2212, 0.8432, 0.2203], ["C", "2a", 0.3043, 0.8626, 0.0403], ["H", "2a", 0.042, 0.5963, 0.8005], ["H", "2a", 0.0476, 0.7441, 0.201], ["H", "2a", 0.1827, 0.9579, 0.7924], ["H", "2a", 0.3065, 0.3091, 0.3813], ["H", "2a", 0.3884, 0.7771, 0.3154], ["H", "2a", 0.3862, 0.2357, 0.1869], ["H", "2a", 0.467, 0.6246, 0.6189], ["O", "2a", 0.1164, 0.9392, 0.9129], ["O", "2a", 0.1823, 0.477, 0.5189], ["O", "2a", 0.2574, 0.9876, 0.6104], ["O", "2a", 0.4741, 0.308, 0.9824], ["N", "2a", 0.3541, 0.186, 0.3113]], "relaxed_in": "r²SCAN+rVV10", "starting_structure": "a measured one from the Crystallography Open Database"}, "ground_state": {"method": "r²SCAN+rVV10", "program": "dft", "energy_above_hull_meV_per_atom": 109, "magnetic_order": "none"}, "notes_on_the_results": {"notes": ["By Löwdin's projections, N's p orbital along the axis of Vzz holds 1.26 electrons, and the two across it 1.42 each on average. These counts move charge from anions to cations, so they compare only between sites with like neighbours, and to about 0.03 electron. In our tests an imbalance of under 0.2 electron followed the gradient poorly.", "Where the asymmetry is near 1, Vzz's sign and axis say little."]}, "run_times": {"this_property": ["r²SCAN+rVV10 single point with electric field gradients (32 atoms, 144 k-points): 14 s on 16 vCPUs (AMD EPYC).", "r²SCAN+rVV10 single point (32 atoms, 144 k-points): 15 s on 16 vCPUs (AMD EPYC).", "Together these used 7.7 vCPU-minutes."]}}